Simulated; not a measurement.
{"formula": "La2NiRh3Sn4", "space_group": "P-4m2", "property": "Bader charges", "method": {"name": "r²SCAN, with Bader's analysis of the density", "program": "our DFT code", "known_error": "In our tests on over 100 crystals, our DFT code's and VASP's mean charges of an element differed by 0.01 e in the median, and by about 0.3 e at most, in perchlorates, where our DFT code's match a calculation with all the electrons."}, "notes": ["Sites are numbered by element in the order of the structure's list, and are given only where an element's atoms differ by 0.05 e or more.", "A Bader charge is not an oxidation state: in a salt it's usually smaller, and in an alloy it also counts how the atoms share the space.", "Our own script averages the atoms' charges, and gives any maximum of the density on a bond between two like atoms of a non-metal or metalloid to those atoms.", "Electrons between the atoms, as in an electride, count as an atom's unless the density has a maximum there.", "The values leave out spin–orbit coupling."], "values": {"mean_charges_e": {"La": 1.6, "Ni": -0.44, "Rh": -1.1, "Sn": 0.13}, "charges_of_unlike_sites_e": {"Rh1": -0.96, "Rh2": -1.16, "Sn1": 0.22, "Sn2": 0.22, "Sn3": 0.05}, "mean_basin_volumes_Å3": {"La": 22.7, "Ni": 16.8, "Rh": 22.7, "Sn": 21.5}}, "structure": {"cell": {"a": 4.576, "c": 10.339}, "sites": [["La", "2g", 0, 0.5, 0.2426], ["Ni", "1a", 0, 0, 0], ["Rh", "1b", 0.5, 0.5, 0], ["Rh", "2g", 0, 0.5, 0.6301], ["Sn", "1c", 0.5, 0.5, 0.5], ["Sn", "1d", 0, 0, 0.5], ["Sn", "2g", 0, 0.5, 0.8805]], "relaxed_in": "r²SCAN", "starting_structure": "a calculated one from the Alexandria database"}, "ground_state": {"method": "r²SCAN", "program": "our DFT code", "energy_above_hull_meV_per_atom": 35, "magnetic_order": "none"}, "run_times": {"this_property": ["Our DFT code, r²SCAN single point with Bader charges (10 atoms, 512 k-points): 49 s on 4 vCPUs (AMD EPYC)."]}}